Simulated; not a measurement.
{"formula": "Zr2ON2", "space_group": "P1", "property": "point defect", "of": {"defect": "F on O's site", "site": ["O", "1a", 0.0242, 0.7512, 0.0315]}, "method": {"name": "r²SCAN supercell at one k-point, searched from several starting structures in PBEsol, relaxed in VASP, given its energies by single points in our DFT code, corrected for its size, and set against HSE06's band edges", "program": "VASP 6.6.1 for the supercells' structures, with our DFT code for their energies, our DFT code for the band edges and the permittivity, and pydefect 0.10.1 for the correction", "known_error": "Twenty donors' levels were 0.15 eV from measured ones on average, but the seven deeper than 0.1 eV were 0.4 off and the worst 1.4; formation energies were 0.5 eV off for Schottky and Frenkel pairs, nearly all in halides, and a like calculation of neutral oxygen vacancies was 0.8 eV off. All those tests but the oxygen vacancies' had VASP's energies for the supercells, and not our DFT code's. The cells weren't relaxed again in our DFT code, which would usually change the energies only slightly."}, "notes": ["The remaining notes are on the crystal's structure and ground state.", "The gap in r²SCAN is typically 20 to 30% too narrow, by our tests."], "caution": "Some of these results are doubtful; see the notes after them.", "structure": {"cell": {"a": 8.784, "b": 8.788, "c": 8.79, "alpha": 109.63, "beta": 109.41, "gamma": 109.35}, "sites": [["Zr", "1a", 0, 0, 0], ["Zr", "1a", 0.0012, 0.4944, 0.5106], ["Zr", "1a", 0.0302, 0.2719, 0.8198], ["Zr", "1a", 0.21, 0.2385, 0.5383], ["Zr", "1a", 0.2387, 0.0142, 0.7858], ["Zr", "1a", 0.2442, 0.5279, 0.2992], ["Zr", "1a", 0.2882, 0.8159, 0.0389], ["Zr", "1a", 0.4627, 0.7696, 0.749], ["Zr", "1a", 0.4892, 0.0564, 0.5672], ["Zr", "1a", 0.5119, 0.5708, 0.0764], ["Zr", "1a", 0.529, 0.2729, 0.3287], ["Zr", "1a", 0.7157, 0.7443, 0.5426], ["Zr", "1a", 0.7391, 0.5291, 0.7797], ["Zr", "1a", 0.7413, 0.0186, 0.2923], ["Zr", "1a", 0.7876, 0.3154, 0.0439], ["Zr", "1a", 0.9616, 0.7697, 0.2564], ["O", "1a", 0.0242, 0.7512, 0.0315], ["O", "1a", 0.2342, 0.5567, 0.0456], ["O", "1a", 0.2908, 0.3005, 0.824], ["O", "1a", 0.4725, 0.4809, 0.2714], ["O", "1a", 0.5227, 0.0641, 0.8366], ["O", "1a", 0.7342, 0.2477, 0.2363], ["O", "1a", 0.7813, 0.2852, 0.7797], ["O", "1a", 0.9894, 0.0372, 0.2551], ["N", "1a", 0.0071, 0.2542, 0.0601], ["N", "1a", 0.0186, 0.5684, 0.2999], ["N", "1a", 0.2052, 0.7559, 0.7557], ["N", "1a", 0.2159, 0.9833, 0.5178], ["N", "1a", 0.2618, 0.49, 0.5256], ["N", "1a", 0.2816, 0.0721, 0.0606], ["N", "1a", 0.4769, 0.3012, 0.5524], ["N", "1a", 0.4851, 0.7976, 0.5154], ["N", "1a", 0.5129, 0.0191, 0.324], ["N", "1a", 0.5205, 0.7866, 0.0185], ["N", "1a", 0.7003, 0.5104, 0.012], ["N", "1a", 0.72, 0.7672, 0.8053], ["N", "1a", 0.7611, 0.7989, 0.3323], ["N", "1a", 0.7878, 0.5335, 0.556], ["N", "1a", 0.974, 0.2637, 0.5613], ["N", "1a", 0.9777, 0.9957, 0.742]], "relaxed_in": "r²SCAN", "starting_structure": "a calculated one from the Materials Project"}, "values": {"host_band_gap_eV": 2.65, "stable_charges": [1, 0], "transition_levels": [{"charges": "+1/0", "above_valence_band_eV": 2.64, "below_conduction_band_eV": 0.01, "kind": "shallow donor"}], "formation_energy_with_fermi_level_at_valence_band_top_eV": {"+1": -1.38, "0": 1.26}, "formation_energy_with_fermi_level_in_mid_gap_eV": -0.05, "growth_for_these_energies": {"favours_the_defect": "most", "chemical_potentials_from_elements_at_0_K_eV": {"F": -4.61, "O": -4.2}, "in_equilibrium_with": ["solid ZrN from our own calculations", "solid ZrNF from the Materials Project"]}}, "ground_state": {"method": "r²SCAN", "program": "our DFT code", "energy_above_hull_meV_per_atom": 0, "magnetic_order": "none"}, "notes_on_the_results": {"notes": ["Charges from +1 to −1 were calculated, in a supercell of 80 atoms whose images lie 10.1 Å apart. There, at one mean-value k-point, away from Γ, VASP relaxed 13 defect structures with PBEsol, and then, with r²SCAN, the best at each charge that the defect held. A relaxation stops, often at its first step in the second functional, once it is predicted to gain under 4 meV more in the first or 8 meV in the second, and that gain is counted. One that runs out of steps may have up to 50 meV left. The size correction (after Kumagai and Oba) uses a static permittivity of 26 to 30 by axis. Of three sites it is on the one that is lowest at a charge of +1, by 0.04 and 0.12 eV in PBEsol. Its other charges were started only there, and on another site its levels may differ. Of the eight sites that O has, only three were calculated.", "Aligned by the mean electrostatic potential, HSE06's valence-band top lies 0.48 eV below r²SCAN's, and its conduction-band bottom 0.22 eV above r²SCAN's, whose gap is 1.96 eV with the supercell's settings. Unless it is said below, a deep level stays put while those edges move, so its depth changes by that edge's shift.", "The formation energies and levels are from single points in our DFT code with r²SCAN, at the same k-point, on the structures that VASP relaxed: the perfect cell's and the defect's at charges of +1 and −1. The elements' energies are our DFT code's too, as the chemical potentials are. The structures, the spins, the orbitals that decide which states count and the band masses are VASP's. So are r²SCAN's own gap and band edges above.", "The level (+1/0) is shallow: no deeper state of its electron was found by a search that began in PBEsol, and a hydrogen-like model with a calculated band mass of 0.67 free-electron masses binds it by roughly 0.011 eV.", "At a charge of +1, it has 4 Zr at 2.26 to 2.52 Å, where O had 4 Zr at 2.17 to 2.36 Å.", "At a charge of −1 the extra electrons spread widely from each of the search's usual starting structures that settled in PBEsol, whose conduction band lies too low. So four distorted starting structures were relaxed again at a k-point where that band lies 0.56 eV higher. The lowest structure that kept those electrons localised was relaxed in r²SCAN at the usual k-point, and kept them there too.", "With the Fermi level at the valence-band top, the formation energy is 4.46 eV at a charge of −1. By these runs that charge is never stable, and in a larger cell the defect may not keep it.", "F₂, N₂ and O₂ are taken as no richer than at 1000 K and 1 bar, and all else is at 0 K. With the Fermi level less than 1.38 eV above the valence-band top its energy is below zero, so it would form until it had pushed the Fermi level back.", "Only the nearest neighbours are listed, so longer bonds may be left out. HSE06 often makes so wide a gap too narrow, by a few tenths of an eV or, in the widest, by over 2 eV, so levels may lie further from one edge or both than is given, and one just inside the true gap may be missed. The edges' error also passes into the formation energies of charged states, and of those with a shallow or localised carrier.", "Another form of this crystal is 2 meV per atom lower, so this one may be unstable to a distortion that this supercell can't hold."]}, "run_times": {"this_property": ["Our DFT code, r²SCAN single point (40 atoms, 3×3×3 k-mesh): 23 s on 16 vCPUs (Intel Xeon).", "Our DFT code, HSE06 single point with band energies (40 atoms, 3×3×3 k-mesh, bands at 2 k-points): 7.7 min on 32 vCPUs (Intel Xeon).", "Our DFT code, r²SCAN single point with band energies (40 atoms, 48 k-points, bands at 4 k-points): 19 s on 16 vCPUs (Intel Xeon).", "Our DFT code, r²SCAN DFPT Γ-point phonons, permittivity and Born charges with their ground state (40 atoms, 3×3×3 k-mesh, further k-points of its own for the field's response): 8.4 min on 16 vCPUs (Intel Xeon).", "pydefect, finite-size charge corrections, 16 runs: 2 to 6 s each on 4 vCPUs, summing to 41 s.", "Our DFT code, r²SCAN single point, 3 runs (80 atoms, 1 k-point): from 61 s (charged cell) to 81 s on 4 vCPUs (Intel Xeon), summing to 3.5 min.", "Its runs, timed or not, include those on the perfect crystal, and any on an element, but not those behind its hull of competing phases."]}}